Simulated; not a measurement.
{"reaction": "[Hf(OH)₆]²⁻ + C₂H₅NO₂ ⇌ [Hf(C₂H₃NO₂)(OH)₄]²⁻ + 2 H₂O", "what": "Exchange of hydroxide, oxide or water for C₂H₅NO₂, to give Hf(IV) with 1 × acetohydroxamate, at a net charge of −2", "ligand": {"name": "acetohydroxamate", "as_a_neutral_molecule": "C₂H₅NO₂", "SMILES_without_its_movable_protons,_and_with_its_donors_numbered": "CC(=[O:1])[N-:3][O-:2]"}, "about": "An equilibrium in water at 25 °C and infinite dilution, of the sort that decides what wet etches, cleans and polishes dissolve and keep in solution. A complex here has one central atom, and is given in its lowest form found, with whatever number of bound waters that has. Ions and ligands are crossed to fill series, so many of these species would really precipitate, polymerise or react further, or form too slowly to be seen, and none of that is considered.", "series": ["Exchange of hydroxide, oxide or water for C₂H₅NO₂, to give M(IV) with 1 × acetohydroxamate, at a net charge of −2", "Exchange of hydroxide, oxide or water for L, with a charge of 0, to give Hf(IV) with 1 × L, at a net charge of −2", "Exchange of hydroxide, oxide or water for C₂H₅NO₂, to give Hf(IV) with n × acetohydroxamate, at a net charge of −2", "Exchange of hydroxide, oxide or water for C₂H₅NO₂, to give Hf(IV) with 1 × acetohydroxamate, at a net charge of q"], "method": {"solvent": "There are two models of the water, both inside a continuum. The fuller one gives each solute 12 explicit outer waters, beyond any that are bound to its centre. The other has no outer waters. The continuum has no hydrogen bonds, and hydrates small or highly charged ions too weakly, so without outer waters a reaction that neutralises charge is often too favourable by many powers of ten.", "structures": "The learned potential OrbMol-v2, with a cheap continuum and corrections from DFT, searched the number of bound waters, the donors, the protons' places, the shape and the conformation. The lowest forms were then relaxed in B3LYP-D4 by PySCF, in C-PCM water with SMD's radii, with def2-SVP on H to F, def2-TZVP on heavier atoms (less the main groups' f functions), and diffuse functions on N, chalcogens and halogens. They were ranked by their free energy in ωB97M-V, the main method, less 8 kJ/mol for each bound water, which is our estimate of its gain from outer waters. The lowest was given outer waters, as were any close second and any likely form with one or two more bound waters, which may last only among outer ones. The lowest of those was then taken, by that method and the potential's vibrations, or by DFT's own where those were in doubt. It's used in every method. The model with no outer waters uses the form from which that cluster was begun, which needn't be its own lowest. Except under its clusters, a species is described below as it is with no outer waters.", "outer_waters": "The learned potential searched about 250 arrangements of the outer waters on that form, and B3LYP-D4 relaxed the whole of the likeliest cluster in which the solute keeps its protons and ligands. Its vibrations are from one-sided differences of DFT's forces, less the potential's estimate of their anharmonic error. A solute X has the chemical potential of X(H₂O)₁₂, less that of (H₂O)₁₂ at a twelfth of the liquid's concentration. One minimum so stands for the liquid's many arrangements. Bound waters may come off as it relaxes, which leaves more than 12 outer ones, and those further ones are subtracted at water's own chemical potential. The solute's conformation isn't searched again among the waters, so it may keep an inner hydrogen bond that they would really open. A free ligand, or an ion with only water's ligands, usually has the mean of two or three independent searches. Any CCSD(T) value with outer waters is ωB97M-V's, plus what CCSD(T) changes in the reaction without them, in which each proton is for this counted as H₃O⁺ less H₂O. There is none if a species has another form among the waters.", "free_energies": "All methods share the terms for nuclear motion: a rigid rotor with B3LYP-D4's unscaled harmonic vibrations, from differences of its forces, with Grimme's free-rotor entropy for modes under about 100 cm⁻¹. Small imaginary wavenumbers, which waters' nearly free turns often give, count as real. The terms include the spin's multiplicity and the symmetry number, which for a complex and its clusters is that of its donors on the nearest ideal polyhedron, halved if it's chiral and its ligand isn't. A linear complex has the whole molecule's, if that is larger. Other forms, conformers and orbital degeneracy aren't counted. Solutes are at 1 mol/L, and water is the pure liquid.", "stand_ins": "So it searched again, with a closed-shell element standing in for the centre, for the forms and outer waters of [Hf(OH)₆]²⁻, and for the forms and outer waters of [Hf(C₂H₃NO₂)(OH)₄]²⁻. DFT relaxed both results with the real element, and the second was taken if it was clearly lower or a new form.", "energies": "Final energies are single points by PySCF, in the def2-TZVPD basis with density fitting, in SMD's continuum of water at 25 °C, with SMD18's radii for Br and I and at least 2 Å for each metal. Elements past Kr have def2's scalar-relativistic core potentials, and there is no other relativity, no spin–orbit coupling and no counterpoise correction. The second continuum is C-PCM, with 1.2 times the van der Waals radii (1.32 Å for H, and at least 2.4 Å for metals) and no surface tensions. The values in a vacuum are on the same structures. There most ions with two or more negative charges don't bind their last electrons, which only the basis holds in. CCSD(T) is a composite estimate of its basis limit in a vacuum, with ωB97M-V's solvation energy added: Hartree–Fock in quadruple zeta, MP2's correlation extrapolated from triple and quadruple zeta (both by PySCF), and Psi4's DLPNO-CCSD(T) less its local MP2 in triple zeta, with its normal cut-offs, but for a tight one on pairs and looser ones on triples. The bases are jun-cc-pV(n+d)Z for H, B to F and Al to Cl, cc-pwCVnZ for the d block, and aug-cc-pwCVnZ less its highest diffuse shell for the heavier p block, with core potentials from Cu on. The d block's outer cores and the heavier p block's d shells are correlated, and other cores are frozen. On 14 small reactions of ours, the local approximation was 0.014 eV (0.6% of their mean size) from canonical CCSD(T) on average, and at most 0.04 eV (3%), and bound every complex a little too weakly.", "water": "With outer waters, a water molecule's chemical potential is the step from (H₂O)₁₂ to (H₂O)₁₃, by the means of about 16 searches of each. Without them, it's that of one molecule in the continuum, at 55.34 mol/L.", "properties": "Charges, spins and Wiberg's bond orders are of ωB97M-V's orbitals in SMD, in intrinsic atomic orbitals that are built on the free atoms' Hartree–Fock orbitals. The frontier levels are that calculation's too, where the lowest empty one is often a diffuse state, and the dipole is about the centre of mass.", "tests": "Of 464 species that were searched again with twice the starts, 13 came out over 14 kJ/mol lower with outer waters, which is 2.5 powers of ten in a constant, and 13 as much higher. The largest fall was 25 kJ/mol. Of 925 searches of outer waters on ions that had several, 1 ended over 25 kJ/mol above their middle one, or the lower of two. Such a stray is left out, but wouldn't be noticed in a complex with a ligand, which nearly always has only one. In 189 reactions with no outer waters, ωB97M-V/def2-QZVPPD was 2.9 kJ/mol from the main method on average (4.2% of their free energies' mean size). In 189 reactions with no outer waters, ωB97M-V by Psi4 was 0.9 kJ/mol from the main method on average (1.3% of their free energies' mean size).", "runs": "The runs below include those on rival forms, whose warnings needn't apply to the forms that are used."}, "doubts": ["Some of these results are doubtful; see the notes after them."], "results": [{"model": "with 12 outer waters", "equation": "[Hf(OH)₆]²⁻ + C₂H₅NO₂ ⇌ [Hf(C₂H₃NO₂)(OH)₄]²⁻ + 2 H₂O", "known_error": "We found too few measured constants of this sort to check it. As a rough guide, this is the check of our binding constants. Against 553 binding constants that were measured, or follow from measured constants, ωB97M-V's values with 12 outer waters were 2.5 powers of ten off on average (50% of their mean size), with a mean error of +1.8.", "scatter": "Independent searches of one solute's outer waters scatter by about 6 kJ/mol, which here is a standard deviation of about 1.3 in the value.", "log₁₀ K of exchange": {"ωB97M-V": 5.1, "PBE0-D3(BJ)": 5.8, "r²SCAN-D4": 5.6, "CCSD(T)": 8.0}, "agreement": "The 4 methods agree in sign, and span 2.9, or 57% of ωB97M-V's value. They share the structures and the model of the water, whose errors aren't in that spread."}, {"model": "with no outer waters", "equation": "[Hf(OH)₆]²⁻ + C₂H₅NO₂ ⇌ [Hf(C₂H₃NO₂)(OH)₄]²⁻ + 2 H₂O", "known_error": "We found too few measured constants of this sort to check it. As a rough guide, this is the check of our binding constants. Against 553 binding constants that were measured, or follow from measured constants, ωB97M-V's values with no outer waters were 9.3 powers of ten off on average (185% of their mean size), with a mean error of +9.3.", "log₁₀ K of exchange": {"ωB97M-V": 6.6, "PBE0-D3(BJ)": 6.3, "r²SCAN-D4": 6.3, "LC-ωPBE-D3(BJ)": 5.6, "CCSD(T)": 9.4}, "agreement": "The 5 methods agree in sign, and span 3.8, or 58% of ωB97M-V's value. They share the structures and the model of the water, whose errors aren't in that spread.", "in_another_continuum": {"ωB97M-V in C-PCM": 7.5}}], "free_energy's_parts_kJ_per_mol": {"ωB97M-V energy in a vacuum": -63.3, "ωB97M-V SMD solvation": 37.7, "B3LYP-D4 nuclear motion, with spin and symmetry": -11.8, "total with no outer waters": -37.4, "ωB97M-V change to the model with outer waters": 8.5, "total with 12 outer waters": -29.0}, "species": [{"species": "[Hf(OH)₆]²⁻", "spin": "singlet", "coordination_number": 6, "shape": "octahedral", "bonds_to_the_centre": [{"donor": "OH", "B3LYP-D4_lengths_Å": [2.108, 2.112, 2.114, 2.118, 2.126, 2.126], "ωB97M-V_bond_orders": [0.65, 0.64, 0.63, 0.62, 0.61, 0.61]}], "ωB97M-V_charges_e": {"Hf": 1.63, "OH, on average": -0.6}, "most_positive_proton": {"on": "O", "ωB97M-V_charge_e": 0.374, "B3LYP-D4_bond_length_Å": 0.967}, "ωB97M-V_levels_eV": {"highest filled": -9.742, "lowest empty": 0.902}, "ωB97M-V_dipole_D": 4.45, "ωB97M-V_SMD_solvation_energy_kJ_per_mol": -929.7, "CCSD_T1_diagnostic": 0.016, "B3LYP-D4_zero_point_energy_kJ_per_mol": 187.4, "B3LYP-D4_symmetric_stretch_of_the_bonds_to_the_centre_cm⁻¹": 537, "symmetry_number": 24, "searched": {"relaxations by the learned potential": 528, "constitutions ranked by DFT": 17, "forms that DFT began to relax": 11}, "its_clusters_with_outer_waters": [{"hydrogen_bonds_given_to_the_outer_waters": 6, "hydrogen_bonds_taken_from_them": 11, "ωB97M-V_charge_on_them_e": -0.8, "B3LYP-D4_bonds_to_the_centre_Å": {"OH": [2.093, 2.116, 2.118, 2.132, 2.136, 2.139]}, "ωB97M-V_chemical_potential_less_that_with_no_outer_waters_kJ_per_mol": -43.4}, {"hydrogen_bonds_given_to_the_outer_waters": 4, "hydrogen_bonds_taken_from_them": 11, "ωB97M-V_charge_on_them_e": -0.84, "B3LYP-D4_bonds_to_the_centre_Å": {"OH": [2.063, 2.105, 2.118, 2.138, 2.14, 2.162]}, "ωB97M-V_chemical_potential_less_that_with_no_outer_waters_kJ_per_mol": -56.5}, {"hydrogen_bonds_given_to_the_outer_waters": 4, "hydrogen_bonds_taken_from_them": 11, "ωB97M-V_charge_on_them_e": -0.83, "B3LYP-D4_bonds_to_the_centre_Å": {"OH": [2.102, 2.112, 2.114, 2.127, 2.134, 2.139]}, "ωB97M-V_chemical_potential_less_that_with_no_outer_waters_kJ_per_mol": -53.1}]}, {"species": "C₂H₅NO₂", "spin": "singlet", "the_ligands'_movable_protons_are_on": {"amide N": 1, "O on N": 1}, "most_positive_proton": {"on": "O", "ωB97M-V_charge_e": 0.414, "B3LYP-D4_bond_length_Å": 0.982}, "ωB97M-V_most_negative_donor's_charge_e": -0.68, "ωB97M-V_levels_eV": {"highest filled": -9.437, "lowest empty": 1.103}, "ωB97M-V_dipole_D": 4.94, "ωB97M-V_SMD_solvation_energy_kJ_per_mol": -39.8, "CCSD_T1_diagnostic": 0.0153, "B3LYP-D4_zero_point_energy_kJ_per_mol": 201.1, "symmetry_number": 1, "searched": {"relaxations by the learned potential": 132, "constitutions ranked by DFT": 3, "forms that DFT began to relax": 4}, "its_clusters_with_outer_waters": [{"hydrogen_bonds_given_to_the_outer_waters": 2, "hydrogen_bonds_taken_from_them": 3, "ωB97M-V_charge_on_them_e": -0.04, "ωB97M-V_chemical_potential_less_that_with_no_outer_waters_kJ_per_mol": 6.0}, {"hydrogen_bonds_given_to_the_outer_waters": 2, "hydrogen_bonds_taken_from_them": 3, "ωB97M-V_charge_on_them_e": 0.0, "ωB97M-V_chemical_potential_less_that_with_no_outer_waters_kJ_per_mol": 9.5}, {"hydrogen_bonds_given_to_the_outer_waters": 2, "hydrogen_bonds_taken_from_them": 3, "ωB97M-V_charge_on_them_e": -0.02, "ωB97M-V_chemical_potential_less_that_with_no_outer_waters_kJ_per_mol": 3.8}]}, {"species": "[Hf(C₂H₃NO₂)(OH)₄]²⁻", "spin": "singlet", "coordination_number": 6, "shape": "distorted octahedral", "opposite_each_other": ["O on N of C₂H₃NO₂ and OH", "OH and OH", "OH and carbonyl O of C₂H₃NO₂"], "bonds_to_the_centre": [{"donor": "O on N of C₂H₃NO₂", "B3LYP-D4_lengths_Å": [2.122], "ωB97M-V_bond_orders": [0.61]}, {"donor": "carbonyl O of C₂H₃NO₂", "B3LYP-D4_lengths_Å": [2.194], "ωB97M-V_bond_orders": [0.46]}, {"donor": "OH", "B3LYP-D4_lengths_Å": [2.076, 2.096, 2.101, 2.112], "ωB97M-V_bond_orders": [0.7, 0.67, 0.64, 0.63]}], "ωB97M-V_charges_e": {"Hf": 1.62, "C₂H₃NO₂": -1.29, "OH, on average": -0.58}, "most_positive_proton": {"on": "O", "ωB97M-V_charge_e": 0.38, "B3LYP-D4_bond_length_Å": 0.967}, "ωB97M-V_levels_eV": {"highest filled": -7.904, "lowest empty": 0.913}, "ωB97M-V_dipole_D": 6.49, "ωB97M-V_SMD_solvation_energy_kJ_per_mol": -870.3, "CCSD_T1_diagnostic": 0.0167, "B3LYP-D4_zero_point_energy_kJ_per_mol": 268.8, "symmetry_number": 1, "searched": {"relaxations by the learned potential": 352, "constitutions ranked by DFT": 64, "forms that DFT began to relax": 18}, "other_forms": [{"form": "[Hf(C₂H₄NO₂)(OH)₅]²⁻", "spin": "singlet", "shape": "octahedral", "donors": {"O on N of C₂H₄NO₂": 1, "OH": 5}, "the_ligands'_movable_protons_are_on": {"amide N": 1}, "free_energy_above_it_with_no_outer_waters_kJ_per_mol": {"ωB97M-V": 13.8, "PBE0-D3(BJ)": 8.7, "r²SCAN-D4": 8.6, "LC-ωPBE-D3(BJ)": 8.4}}, {"form": "[Hf(C₂H₄NO₂)(OH)₅]²⁻", "spin": "singlet", "shape": "pentagonal bipyramidal", "donors": {"carbonyl O of C₂H₄NO₂": 1, "O on N of C₂H₄NO₂": 1, "OH": 5}, "the_ligands'_movable_protons_are_on": {"amide N": 1}, "free_energy_above_it_with_no_outer_waters_kJ_per_mol": {"ωB97M-V": 15.0, "PBE0-D3(BJ)": 17.5, "r²SCAN-D4": 9.8, "LC-ωPBE-D3(BJ)": 14.5}}], "B3LYP-D4_harmonic_wavenumbers_cm⁻¹": "54 78 88 94 124 145 161 172 180 199 211 224 230 234 254 300 317 409 417 439 450 461 481 498 513 536 559 639 678 941 998 1028 1039 1331 1405 1418 1424 1619 3026 3097 3142 3829 3830 3834 3835", "B3LYP-D4_atoms_Å": "Hf 0.000 0.000 0.000; C 1.016 2.236 3.707; C 0.552 1.234 2.690; O 0.699 1.525 1.414; N 0.019 0.114 3.084; O -0.345 -0.680 1.980; H 2.094 2.432 3.580; H 0.836 1.881 4.731; H 0.491 3.194 3.561; O -0.580 -1.816 -0.820; O 1.982 -0.709 -0.169; O 0.395 1.361 -1.551; O -1.968 0.710 -0.135; H 2.693 -0.136 0.148; H 1.313 1.412 -1.847; H -2.271 1.178 -0.924; H 0.067 -2.532 -0.888", "forms_compared_with_outer_waters": {"about": "Each is from its own search, and as DFT left it. Their free energies are by ωB97M-V and the learned potential's vibrations, and are unsure by about 10 kJ/mol. ", "forms": [{"form": "[Hf(C₂H₃NO₂)(OH)₄]²⁻", "spin": "singlet", "shape": "octahedral", "donors": {"carbonyl O of C₂H₃NO₂": 1, "O on N of C₂H₃NO₂": 1, "OH": 4}, "free_energy_kJ_per_mol": 0}, {"form": "[Hf(C₂H₄NO₂)(OH)₅]²⁻", "spin": "singlet", "shape": "octahedral", "donors": {"O on N of C₂H₄NO₂": 1, "OH": 5}, "the_ligands'_movable_protons_are_on": {"amide N": 1}, "free_energy_kJ_per_mol": 8}]}, "its_clusters_with_outer_waters": [{"hydrogen_bonds_given_to_the_outer_waters": 4, "hydrogen_bonds_taken_from_them": 10, "ωB97M-V_charge_on_them_e": -0.67, "B3LYP-D4_bonds_to_the_centre_Å": {"O on N of C₂H₃NO₂": [2.116], "carbonyl O of C₂H₃NO₂": [2.208], "OH": [2.061, 2.072, 2.089, 2.157]}, "ωB97M-V_chemical_potential_less_that_with_no_outer_waters_kJ_per_mol": -54.2}], "the_first_cluster's_B3LYP-D4_atoms_Å": "Hf 0.000 0.000 0.000; C 0.431 2.456 3.698; C 0.147 1.398 2.677; O 0.499 1.603 1.434; N -0.435 0.287 3.043; O -0.609 -0.569 1.945; H 1.516 2.647 3.744; H 0.075 2.155 4.692; H -0.058 3.398 3.405; O -0.626 -1.830 -0.791; O 1.934 -0.873 0.390; O 0.884 1.057 -1.548; O -1.838 0.834 -0.418; H 2.100 -0.964 1.348; H 1.848 1.138 -1.596; H -2.138 1.289 -1.228; H 0.005 -2.566 -0.702; O 2.059 -1.412 3.347; H 1.283 -0.836 3.483; H 1.671 -2.293 3.128; O 3.798 0.661 -0.677; H 4.679 0.274 -0.575; H 3.158 0.012 -0.251; O -0.471 0.723 -3.866; H 0.089 0.854 -3.054; H -0.830 -0.188 -3.758; O 1.667 -3.464 -0.080; H 2.408 -3.857 -0.563; H 1.889 -2.491 0.039; O -1.655 -2.874 2.665; H -1.246 -1.989 2.432; H -2.218 -3.046 1.880; O 2.929 2.841 0.876; H 2.050 2.469 1.112; H 3.336 2.132 0.332; O 0.949 -3.870 2.584; H 1.215 -3.836 1.638; H -0.008 -3.630 2.585; O -3.003 -0.397 3.864; H -2.086 -0.036 3.754; H -2.872 -1.351 3.722; O -2.584 2.133 -2.868; H -3.400 1.760 -3.232; H -1.851 1.645 -3.327; O -1.490 -1.820 -3.326; H -2.458 -1.806 -3.286; H -1.194 -1.843 -2.372; O -3.059 -2.680 0.185; H -3.447 -1.833 0.500; H -2.191 -2.402 -0.203; O -3.875 -0.130 1.091; H -3.129 0.279 0.573; H -3.575 -0.139 2.024"}], "notes_on_the_results": {"doubts": ["[Hf(OH)₆]²⁻: In a cluster with outer waters: It has an imaginary wavenumber of 114i cm⁻¹, which was counted as real, so it may not be a minimum."]}, "run_times": ["a search by a learned potential (OrbMol-v2, with a cheap continuum), with single points by B3LYP-D4 in C-PCM water in PySCF, 3 runs (3 to 13 atoms): 18 to 132 s each on 8 vCPUs (AMD EPYC).", "relaxation of the likeliest forms by B3LYP-D4 in C-PCM water, in PySCF, 5 runs (13 to 23 atoms): 139 to 1,110 s each on 8 vCPUs (AMD EPYC, Intel Xeon).", "a search by a learned potential (OrbMol-v2, with a cheap continuum), with single points and forces by B3LYP-D4 in C-PCM water in PySCF, 2 runs (19 to 26 atoms): 246 to 848 s each on 8 vCPUs (AMD EPYC).", "a search by a learned potential (OrbMol-v2, with a cheap continuum and a closed-shell stand-in for the centre), with single points by B3LYP-D4 in C-PCM water in PySCF (13 atoms): 66 s on 8 vCPUs (Intel Xeon).", "a search by a learned potential (OrbMol-v2, with a cheap continuum and a closed-shell stand-in for the centre), with single points and forces by B3LYP-D4 in C-PCM water in PySCF, 2 runs (19 to 26 atoms): 197 to 845 s each on 8 vCPUs (AMD EPYC, Intel Xeon).", "relaxation of the likeliest forms by B3LYP-D4 in C-PCM water, in PySCF, 2 runs (3 to 10 atoms): 17 to 96 s each on 4 vCPUs (AMD EPYC).", "vibrations by B3LYP-D4 in C-PCM water, in PySCF, 2 runs (3 to 10 atoms): 5 to 99 s each on 4 vCPUs (AMD EPYC).", "def2-TZVPD single points in PySCF, in four functionals in SMD water, and in ωB97M-V also in C-PCM and a vacuum, 11 runs (3 to 20 atoms): 11 to 638 s each on 4 vCPUs (AMD EPYC, Intel Xeon).", "vibrations by B3LYP-D4 in C-PCM water, in PySCF, 4 runs (13 to 20 atoms): 157 to 543 s each on 16 vCPUs (AMD EPYC, Intel Xeon).", "a search for forms with more bound waters by a learned potential (OrbMol-v2, with a cheap continuum), with single points by B3LYP-D4 in C-PCM water in PySCF, 2 runs (19 to 26 atoms): 61 to 108 s each on 8 vCPUs (AMD EPYC).", "a search of outer waters by a learned potential (OrbMol-v2, with a cheap continuum), 8 runs (46 to 56 atoms): 453 to 1,722 s each on 32 vCPUs (AMD EPYC, Intel Xeon).", "relaxation with outer waters by B3LYP-D4 in C-PCM water, in PySCF, 13 runs (46 to 56 atoms): 311 to 1,201 s each on 16 vCPUs (AMD EPYC, Intel Xeon).", "a search of outer waters by a learned potential (OrbMol-v2, with a cheap continuum), with a closed-shell stand-in for the centre, 5 runs (49 to 56 atoms): 694 to 1,295 s each on 32 vCPUs (AMD EPYC, Intel Xeon).", "vibrations with outer waters by B3LYP-D4 in C-PCM water, in PySCF, 11 runs (46 to 53 atoms): 1,106 to 4,342 s each on 32 vCPUs (AMD EPYC, Intel Xeon).", "def2-TZVPD single points in PySCF, in three functionals in SMD water, 6 runs (46 to 49 atoms): 587 to 951 s each on 16 vCPUs (AMD EPYC, Intel Xeon).", "def2-TZVPD single points in PySCF, in three functionals in SMD water, 2 runs (53 to 56 atoms): 752 to 886 s each on 32 vCPUs (AMD EPYC)."]}